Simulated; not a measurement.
{"fragment": "CHCHC(O)CHCCHC", "formula": "C7H4O", "face": "Ru(0001)", "about": "Part of a network of reactions for the thermal atomic layer deposition of Ru on itself. The slab was cut from the crystal at rev-vdW-DF2's lattice (a = 2.711, c = 4.276 Å), and is 6.4 Å thick, with its lowest 50% of atoms held. In rev-vdW-DF2's tests of this slab with Cl, CO and an adatom, a finer k-mesh than the energies' moved an energy of adsorption by up to 0.01 eV (0.5%), a wider cell (where the site was the same) by 0.01 eV (0.6%), and more held layers by 0.07 eV (3.3%), where the percentages are of those energies' mean size.", "method": "Plane-wave PAW DFT. rev-vdW-DF2 made the structures and vibrations, from starts that learned potentials proposed, and r²SCAN+rVV10, optB88-vdW and RPBE are single points on those structures. optB88-vdW is close kin to rev-vdW-DF2, so their agreement shows little, and RPBE has no dispersion, so it binds large fragments too weakly. A star marks what is adsorbed. Each fragment is alone in its cell on a clean face, where a film that grows is crowded and rough. Energies are electronic, with no zero-point energy unless they say so. The slab is Ru64, with its lowest 32 atoms held, in a cell of 1.02 nm² by 22.5 Å, with a dipole correction. Its k-mesh is 2×2 shifted for structures and 3×3 shifted for energies, which are extrapolated from a Gaussian smearing of 0.2 eV. Each energy had a search for lower electronic states. rev-vdW-DF2's also tested for a magnet, and the other methods have spin only where it found one. Free molecules and solids were relaxed in rev-vdW-DF2 too, in cells and meshes of their own, and each method has one cutoff for them and the slab. Atoms count as bonded within 1.22 times the sum of their covalent radii plus 0.1 Å, and hollows of different stacking aren't told apart. Wavenumbers are with the slab held still, so by the reduced mass the stretch of a bond to one of its atoms is too low, by up to about half where that atom is much the lighter.", "search": "The learned potential PET-MAD relaxed 64 starts, which were made by docking it at random sites. It then tried 32 changes to the lowest. Another learned potential relaxed 96 more starts. DFT relaxed 2 of the proposed structures.", "known_errors": ["Against 9 binding energies of H, O and small molecules on Ru, Rh and Ir, derived from measurements, the mean absolute error was 0.33 eV (29% of the mean size) in rev-vdW-DF2, 0.49 (43%) in r²SCAN+rVV10, 0.33 (29%) in optB88-vdW and 0.29 (25%) in RPBE. In rev-vdW-DF2, all of them were too strong. RPBE's error is mostly that of NH₃ and two alkanes, which it binds too weakly or not at all. In rev-vdW-DF2, 7 differences between them of over 0.2 eV (0.61 on average) were 25% off, and 100% had the right sign. So rev-vdW-DF2 missed our pass mark (0.2 eV and 25%, with differences under 50% off and 85% right in sign). Trends between faces are barely tested. No measured case had a halogen, a precursor or a large ligand, or was on Mo or a compound.", "A random 75 early fragments were searched again, about three times as hard and from another seed. In rev-vdW-DF2 that found a state over 0.1 eV lower (3% of a mean formation energy) in 6 of them, by at most 0.8 eV. The larger ones among them had had about 50 to 65 starts on PET-MAD, where later ones have 112."], "first_starts_that_became_something_else_on_PET-MAD": {"cyclo[C(CHC)CHC(O)CHCH]*": 4, "CHCC(O)CHCCHC* + H*": 2, "cyclo[C(O)CH(CH)CCHCCH]*": 2, "CHCHC(O)CHCCC* + H*": 1, "others": 3}, "formation_energy_eV": {"reaction": "7 CH4(g) + H2O(g) → CHCHC(O)CHCCHC* + 13 H2(g)", "rev-vdW-DF2": 6.24, "r²SCAN+rVV10": 6.95, "optB88-vdW": 6.49, "RPBE": 9.26, "range": "3.02 eV, 42% of their mean size (0.71 eV without RPBE)", "signs": "agree"}, "in_rev-vdW-DF2": {"bonded": "C to 3 Ru (×3); C to 1 Ru (×4); O to 1 Ru; H to 1 Ru", "bonds_to_the_slab_Å": {"C1–Ru(s)": [2.0, 2.03, 2.08], "C2–Ru(s)": [2.18], "C4–Ru(s)": [2.09, 2.25, 2.53], "C5–Ru(s)": [2.17], "C7–Ru(s)": [2.45], "O8–Ru(s)": [2.15], "C9–Ru(s)": [2.14], "C11–Ru(s)": [2.05, 2.15, 2.19], "H12–Ru(s)": [1.98]}, "own_bonds_Å": {"C1–C2": 1.45, "C2–C4": 1.45, "C4–C5": 1.46, "C5–C7": 1.46, "C7–O8": 1.32, "C7–C9": 1.47, "C9–C11": 1.44, "C11–H12": 1.16}, "bader_charge_e": -1.62, "bader_charges_e": {"C1": -0.5, "C2": -0.08, "C4": -0.23, "C5": -0.13, "C7": 0.65, "O8": -1.05, "C9": -0.11, "C11": -0.39}, "work_function_eV": {"clean": 5.3, "with_it": 4.81}, "d_band_centre_of_the_bonded_atoms_when_clean_eV": -1.46, "largest_move_of_a_slab_atom_Å": 0.23, "wavenumbers_cm-1": "135 208 271 276 333 401 413 439 452 462 472 501 514 532 569 594 668 709 767 797 823 859 1049 1065 1098 1117 1167 1205 1218 1263 1289 1329 2388 3004 3016 3048", "poses_and_their_eV_above_it_on_the_structures_mesh": [["C to 3 Ru (×3); C to 1 Ru (×4); O to 1 Ru; H to 1 Ru", 0.0], ["C to 3 Ru (×2); C to 1 Ru (×4); O to 1 Ru; C to 2 Ru", 0.28]], "structure_Å": "C1 0.00 0.00 1.28; C2 1.12 -0.42 2.10; H3 1.00 -1.19 2.87; C4 2.43 0.05 1.72; C5 3.66 -0.66 2.11; H6 3.60 -1.60 2.67; C7 4.98 -0.04 2.06; O8 6.08 -0.75 2.17; C9 5.09 1.43 2.10; H10 5.86 1.84 2.75; C11 4.07 2.24 1.49; H12 4.02 3.31 1.94; Ru(s) 1.35 -0.91 -0.01; Ru(s) -0.02 1.60 0.08; Ru(s) -1.42 -0.88 0.12; Ru(s) 4.02 -0.89 -0.02; Ru(s) 2.64 1.49 0.22; Ru(s) 6.74 -0.87 0.12; Ru(s) 5.43 1.53 -0.01; Ru(s) 4.03 3.89 0.04"}, "run_times": ["a search for a fragment's poses with the learned potential PET-MAD (76 atoms): 202 s on 16 vCPUs (AMD EPYC).", "relaxations with a learned potential, and not DFT (76 atoms): 14 s on one shared H100.", "rev-vdW-DF2 relaxation of a slab, 3 runs (64 to 76 atoms): 29 to 68 s each on 16 vCPUs (AMD EPYC).", "rev-vdW-DF2 single point on a slab, with a search for lower electronic states, 3 runs (64 to 76 atoms): 16 to 310 s each on 16 vCPUs (AMD EPYC).", "r²SCAN+rVV10 single point on a slab, with a search for lower electronic states, 2 runs (64 to 76 atoms): 118 to 130 s each on 16 vCPUs (AMD EPYC).", "optB88-vdW single point on a slab, with a search for lower electronic states, 2 runs (64 to 76 atoms): 32 to 46 s each on 16 vCPUs (AMD EPYC).", "RPBE single point on a slab, with a search for lower electronic states, 2 runs (64 to 76 atoms): 24 to 34 s each on 16 vCPUs (AMD EPYC).", "rev-vdW-DF2 force constants of an adsorbate by finite differences in the DFT code, 2 runs (76 atoms): 407 to 469 s each on 16 vCPUs (AMD EPYC)."]}